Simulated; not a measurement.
{"formula": "Sr2GeN2", "space_group": "Cmce", "property": "Seebeck coefficient against doping and temperature", "of": {"carriers": "electrons"}, "method": {"name": "Boltzmann equation at a constant relaxation time, on HSE06's bands with spin–orbit coupling, as our own script fitted them to its levels and r²SCAN's", "program": "The DFT code and BoltzTraP2 26.3.1", "known_error": "In our tests on five undoped semimetals at 300 K, it had the wrong sign in two, and missed the measured coefficients by 8 to 79 μV/K, while it gave another, Fe₂VAl, a false gap of about 1 eV. In later tests with the DFT code on ScAs and WSi₂, whose bands overlap by over 1 eV, it had the right signs, and missed their small coefficients by up to 7 μV/K. In our tests on 16 doped crystals with gaps under 1 eV in r²SCAN, it missed 66 measured coefficients by 20 μV/K in the median, and nine in ten by under 70."}, "notes": ["BoltzTraP2 interpolated the bands from 400 k-points that symmetry leaves distinct, and misses further points near the edges by about 2 meV.", "Each mass is that of one parabolic band with as many electrons and the same conductivity or Seebeck coefficient. Those are of the electrons alone, and count the undoped crystal's own among them.", "While one sign of carrier conducts, the coefficient depends on how the relaxation time changes with energy, and not on its length. The second set of values has scattering in proportion to the density of states, which in doped crystals missed measurements by more, nearly always falling short, and sometimes had the wrong sign.", "Doping only moves the Fermi level in the static crystal's bands, which is crude at 10²¹ per cm³. Phonon drag and polarons are left out, and whether the crystal can be so doped or so heated isn't calculated.", "The remaining notes are on the crystal's structure and ground state.", "A real form can lie above another if it is made at high pressure or temperature. DFT can also misrank two forms, as r²SCAN puts rutile above anatase, and hcp Co above bcc."], "caution": "Some of these results are doubtful; see the notes after them.", "values": {"net_doping_per_cm3": [1e+18, 1e+19, 1e+20, 1e+21], "seebeck_coefficient_microvolt_per_K": {"300 K": [-14, -41, -91, -21], "600 K": [-14, -25, -93, -43], "900 K": [-15, -22, -75, -63]}, "seebeck_coefficient_with_scattering_by_density_of_states_microvolt_per_K": {"300 K": [50, 23, -76, 0], "600 K": [36, 30, -35, -10], "900 K": [23, 20, -13, -27]}, "seebeck_coefficient_by_axis_microvolt_per_K": {"a": {"300 K": [-23, -51, -94, -23], "600 K": [-23, -34, -100, -49], "900 K": [-25, -32, -86, -70]}, "b": {"300 K": [51, 27, -61, 1], "600 K": [68, 62, -9, -4], "900 K": [73, 71, 37, -10]}, "c": {"300 K": [-4, -28, -87, -9], "600 K": [-7, -17, -82, -16], "900 K": [-4, -9, -57, -24]}}, "conductivity_over_relaxation_time_1e18_per_ohm_m_s": {"300 K": [3.6, 3.7, 8.1, 52], "600 K": [7.4, 7.4, 9.8, 51], "900 K": [11, 11, 13, 50]}, "conductivity_over_relaxation_time_by_axis_1e18_per_ohm_m_s": {"a": {"300 K": [7.7, 7.9, 18, 130], "600 K": [16, 16, 22, 130], "900 K": [25, 25, 29, 130]}, "b": {"300 K": [0.7, 0.68, 1.1, 2.0], "600 K": [1.4, 1.4, 1.3, 2.1], "900 K": [1.9, 1.9, 1.7, 2.1]}, "c": {"300 K": [2.4, 2.4, 4.9, 24], "600 K": [4.6, 4.6, 5.8, 23], "900 K": [6.6, 6.6, 7.3, 21]}}, "undoped_seebeck_coefficient_microvolt_per_K": {"300 K": -11, "600 K": -13, "900 K": -14}, "undoped_seebeck_coefficient_with_scattering_by_density_of_states_microvolt_per_K": {"300 K": 53, "600 K": 37, "900 K": 23}, "undoped_seebeck_coefficient_by_axis_microvolt_per_K": {"a": {"300 K": -20, "600 K": -22, "900 K": -24}, "b": {"300 K": 54, "600 K": 69, "900 K": 73}, "c": {"300 K": -1, "600 K": -6, "900 K": -3}}, "undoped_conductivity_over_relaxation_time_1e18_per_ohm_m_s": {"300 K": 3.6, "600 K": 7.4, "900 K": 11}, "undoped_conductivity_over_relaxation_time_by_axis_1e18_per_ohm_m_s": {"a": {"300 K": 7.7, "600 K": 16, "900 K": 25}, "b": {"300 K": 0.71, "600 K": 1.4, "900 K": 1.9}, "c": {"300 K": 2.4, "600 K": 4.6, "900 K": 6.6}}, "undoped_carriers_of_each_sign_per_cm3": {"300 K": 2e+19, "600 K": 4.8e+19, "900 K": 8e+19}, "fermi_level_above_the_conduction_band_bottom_eV": {"300 K": [-0.01, 0.0, 0.06, 0.38], "600 K": [-0.02, -0.01, 0.04, 0.37], "900 K": [-0.03, -0.02, 0.03, 0.36]}, "conductivity_mass_in_electron_masses": {"300 K": [0.34, 0.34, 0.36, 0.54], "600 K": [0.38, 0.39, 0.4, 0.55], "900 K": [0.42, 0.42, 0.43, 0.56]}, "seebeck_mass_in_electron_masses": {"300 K": [1.0, 1.0, 0.82, 0.69], "600 K": [0.82, 0.81, 0.78, 0.72], "900 K": [0.77, 0.77, 0.76, 0.72]}, "highest_power_factor_over_relaxation_time_1e10_W_per_m_K2_s": {"300 K": 6.8, "600 K": 15, "900 K": 24}, "doping_at_that_power_factor_per_cm3": {"300 K": 9e+19, "600 K": 3e+20, "900 K": 5e+20}, "seebeck_coefficient_at_that_power_factor_microvolt_per_K": {"300 K": -96, "600 K": -86, "900 K": -90}, "with_a_coefficient_of_at_least_100_microvolt_per_K": {"highest_power_factor_over_relaxation_time_1e10_W_per_m_K2_s": {"300 K": 6.5, "900 K": 22}, "doping_at_that_power_factor_per_cm3": {"300 K": 7e+19, "900 K": 3e+20}, "seebeck_coefficient_at_that_power_factor_microvolt_per_K": {"300 K": -100, "900 K": -100}}, "gap_of_these_bands_eV": 0.01}, "structure": {"cell": {"a": 5.425, "b": 11.365, "c": 12.2}, "sites": [["Sr", "8f", 0, 0.0481, 0.1422], ["Sr", "8f", 0, 0.144, 0.5588], ["Ge", "8f", 0, 0.2398, 0.3203], ["N", "8f", 0, 0.0794, 0.3586], ["N", "8f", 0, 0.1604, 0.9401]], "relaxed_in": "r²SCAN", "starting_structure": "a calculated one from the Materials Project"}, "ground_state": {"method": "r²SCAN", "program": "dft", "energy_above_hull_meV_per_atom": 7, "magnetic_order": "none"}, "notes_on_the_results": {"notes": ["The bands are r²SCAN's, corrected by a fit to HSE06's own levels at 60 k-points. Near the edges the fit misses a point that is left out of it by about 11 meV, on average.", "The bands have a gap of 0.01 eV, against an overlap of 0.07 eV in r²SCAN with spin–orbit coupling. A narrow gap or an overlap can change much with the method, and these results with it. HSE06 was made self-consistent on a thin k-mesh, which can widen a narrow gap by about 0.05 eV.", "Within 0.3 eV of their bottom, the conduction bands have minima at a point near k = (0, 0.64, 0) (2 valleys). Here k is in the reciprocal axes of the conventional cell. Valleys with a barrier of under 15 meV between them count as one.", "If the real crystal has a gap, even HSE06 may leave it too narrow or closed, since the structure was relaxed without one, which can move the bonds that set it.", "The undoped crystal's own electrons and holes change the coefficient by 10 μV/K or more up to 10²⁰ per cm³ at 300 K, up to 10²⁰ at 600 K and up to 10²⁰ at 900 K, and the second set's often at heavier doping and lower temperature too. Those values hang on the gap, and on giving electrons and holes the same relaxation time.", "The undoped values hang on the gap, and the coefficient above all on the assumption that electrons and holes have the same relaxation time. At 300, 600 and 900 K the two sets disagree even in its sign, so the bands alone don't settle it.", "The values without an axis are for grains of all orientations side by side. It can conduct under 5% as well along b as it does at best, so the coefficient there is of little use, and a few carriers of the other sign can set it.", "The highest power factor is sought among the dopings of 10¹⁷ to 10²¹ per cm³ that give the coefficient the carriers' own sign, and leave the Fermi level within 0.5 eV of the gap. At 300, 600 and 900 K its coefficient is under 100 μV/K in size, so the carriers' own conduction of heat would leave a poor thermoelectric.", "The remaining notes are on the crystal's structure and ground state.", "The crystal lies 7 meV per atom above another structure of this formula, a measured one (COD 1005028) in space group P4_2/mbc.", "The ground state's bands, in r²SCAN, touch or overlap only slightly, and that functional can close a real gap."]}, "run_times": {"this_property": ["r²SCAN+SOC single point with band energies, 11 runs (20 atoms, 180 k-points): from 35 s (bands at 2 k-points) to 1.7 min (bands at 79 k-points) on 16 vCPUs (AMD EPYC), summing to 14 min.", "Gaussian-process model of a hybrid's correction to the bands, 5 runs: 2 s each on 4 vCPUs (AMD EPYC), summing to 10 s.", "HSE06+SOC single point with band energies, 5 runs (20 atoms, 12 k-points, light settings): from 72 s (bands at 9 k-points) to 1.8 min (bands at 12 k-points) on 32 vCPUs (AMD EPYC), summing to 7.5 min.", "BoltzTraP2, band interpolation and Boltzmann transport (20 atoms, 4 bands, 400 irreducible k-points): 16 s on 4 vCPUs (AMD EPYC).", "BoltzTraP2, band interpolation and search for valleys (20 atoms, 4 bands, 400 irreducible k-points): 15 s on 4 vCPUs (AMD EPYC).", "Together these used 7.7 vCPU-hours."]}}